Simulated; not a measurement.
{"material": "amorphous SiO₂/largely crystalline HfO₂ with an oxide layer of 75% Ta and 25% Li", "family": "dipole layers between amorphous silica and largely crystalline hafnia", "design": {"dopant": "Li", "codopant": "Ta", "share": 75}, "added_cations_1e14_per_cm2": {"Li": 1.81, "Ta": 5.44}, "method": "Learned potentials made this structure. NEP89 quenched the two films, and PET-MAD relaxed them, and then, with every mass set to 25 u, melted the middle of the stack at 5000 K, held it at 3200 K for 4.5 ps, cooled it to 1400 K in 9 ps and then to 100 K, and relaxed it. r²SCAN at 500 eV (PAW, Γ point, dipole correction) then relaxed it for up to 12 steps, towards 0.12 eV/Å. Atoms tagged 0 stayed where the potentials put them, and those tagged 2 moved as one body. The undoped stacks' and crystalline oxides' values were calculated beforehand in the DFT code, with the same PAW files. A threshold shift is the vacuum step of a blank, which is the same stack with a layer of HfO₂, less this stack's.", "check_against_measurements": "This method missed its check: for six elements, differences between mean shifts were 0.32 V off, where 0.25 was allowed and predicting no change gives 0.44. That supports a large change's direction, and not its size. The other quantities are unchecked. No measured shift was compared for Li.", "limits": "There is no silicon channel, gate metal or fixed charge, and the layer was put at the interface by hand. The potentials have no explicit long-range electrostatics. PET-MAD's energies favour large dipoles more than r²SCAN's do, so it probably exaggerates differences between layers. The slab's free faces can set its gap. The melt's height is fixed by an assumed volume for each oxide, which the added thickness mostly repeats.", "note": "This is one small glass. Its step scatters from glass to glass by 0.6 to 1.2 V, depending on the layer, so only the mean of many is a prediction. A state's shares are as the DFT code divides it among the atoms, and another division would give other shares.", "zero_of_the_shifts": "The blank only adds HfO₂ to HfO₂, which should shift nothing, yet its vacuum step lies 0.26 ± 0.05 V from that of the stack with no layer, for an unknown cause. So the zero of these shifts is unsure by about that much, and those from the blank were mostly more negative than the measured ones.", "threshold_shift_of_all_cells_V": {"mean": -0.517, "standard_error": 0.08, "cells": 126, "mean_from_the_stack_with_no_layer": -0.257}, "r2SCAN": {"vacuum_step_hafnia_less_silica_eV": -1.787, "slab_gap_eV": 4.259, "highest_filled_state_shares": {"O": 0.96, "Si": 0.0, "Hf": 0.03, "Ta": 0.01, "Li": 0.0}, "lowest_empty_state_shares": {"O": 0.35, "Si": 0.0, "Hf": 0.29, "Ta": 0.35, "Li": 0.0}, "threshold_shift_V": 0.365, "largest_force_left_eV_per_angstrom": 0.105, "dopants": {"Li": {"effective_coordination_number": 2.89, "oxygen_bond_angstrom": 1.949, "share_of_its_oxygens_on_Si": 0.4, "share_of_its_oxygens_on_Hf": 0.4}, "Ta": {"effective_coordination_number": 5.28, "oxygen_bond_angstrom": 1.954, "share_of_its_oxygens_on_Si": 0.21, "share_of_its_oxygens_on_Hf": 0.61}}, "Si_O_Si_bridges": 43, "oxygens_on_one_Si": 10, "O_O_bonds": 0}, "structure_from_the_learned_potentials": {"cell_angstrom": [10.5, 10.5, 29.0], "elements": "O O Si O O O O O O Si Si O Si Si Si O O O Si O O O Si O O O Si Si O O Si O O O Si O Si O O Si O O O O O Si O Si O Si Si O O Si Si Si O O O O O Si O O O O Si Si O O O O Hf Hf O Hf O O Hf O Hf O O Hf Hf O Hf O Hf O O O O O O Hf O O O O O Hf O Hf O O Hf Hf O O Hf O O O O O O O O O Hf O O O O Hf O O Hf Hf Hf O O Hf O Hf Hf O O O O O Hf O O Ta O O Ta O O O O O Ta Ta O Li O O Li O O O O Ta O Ta", "tags": "100001000111110101000100000111101001000111011101100111001001000100101010111212121111222121222211111122111121212122212122121122121111222222221122111111111111111111111111", "positions_angstrom": [[5.284, 3.937, 10.071], [2.27, 1.735, 8.324], [4.449, 5.534, 6.126], [8.019, 7.15, 5.134], [8.524, 3.012, 6.358], [0.647, 4.394, 10.39], [5.318, 6.712, 5.386], [0.569, 9.319, 8.574], [6.514, 10.289, 7.624], [3.008, 0.8, 9.467], [1.169, 7.534, 12.331], [5.817, 8.812, 9.683], [10.325, 6.455, 14.967], [2.707, 10.214, 12.167], [6.81, 8.898, 8.442], [8.836, 5.746, 14.899], [5.598, 1.404, 5.761], [8.334, 9.024, 9.055], [6.651, 0.181, 6.026], [6.735, 7.722, 7.332], [9.37, 0.597, 7.778], [2.907, 3.456, 14.258], [8.494, 4.187, 7.471], [1.124, 5.967, 8.25], [9.398, 8.479, 6.825], [2.342, 7.92, 7.103], [1.857, 1.486, 6.736], [9.838, 3.496, 10.089], [4.492, 1.314, 9.772], [2.566, 6.732, 12.638], [8.237, 2.272, 11.29], [7.057, 4.287, 8.171], [7.769, 9.065, 14.667], [2.818, 5.676, 6.032], [5.484, 4.293, 8.516], [4.275, 4.837, 12.364], [4.62, 2.615, 6.259], [8.17, 0.663, 5.589], [8.886, 5.684, 7.055], [5.323, 8.61, 11.196], [1.501, 9.118, 12.322], [6.502, 8.941, 12.259], [1.88, 10.378, 6.504], [4.884, 7.067, 11.272], [9.71, 1.916, 10.594], [1.313, 5.803, 9.874], [4.791, 5.529, 7.722], [3.671, 6.089, 11.61], [4.048, 9.497, 11.606], [1.972, 9.331, 7.738], [1.638, 6.504, 6.783], [0.111, 7.196, 13.518], [8.541, 3.902, 11.036], [6.501, 8.494, 13.827], [9.27, 1.555, 6.454], [6.573, 7.714, 5.712], [0.697, 6.99, 10.839], [0.367, 1.914, 6.177], [4.869, 4.063, 5.527], [6.935, 1.852, 10.428], [4.868, 2.918, 7.86], [9.285, 6.987, 6.172], [3.149, 9.836, 8.73], [10.267, 7.374, 16.29], [9.59, 3.572, 8.499], [6.321, 9.27, 5.239], [5.398, 2.365, 10.57], [9.541, 9.507, 8.081], [2.265, 0.711, 10.927], [3.066, 2.214, 5.939], [2.891, 5.725, 10.225], [0.346, 6.641, 5.781], [5.005, 4.129, 19.696], [10.296, 7.053, 18.274], [10.049, 0.53, 20.256], [3.14, 0.78, 22.329], [6.552, 0.437, 20.137], [8.39, 9.872, 21.85], [6.941, 2.28, 17.617], [6.638, 7.467, 23.863], [8.495, 4.52, 19.724], [1.657, 8.262, 18.2], [10.218, 5.776, 20.191], [7.754, 9.951, 16.416], [10.139, 6.028, 22.34], [3.136, 4.654, 23.814], [8.393, 3.363, 23.436], [5.189, 9.079, 14.583], [4.891, 8.615, 23.434], [8.5, 0.663, 18.2], [1.391, 7.144, 22.048], [4.888, 1.899, 22.043], [4.89, 7.146, 22.045], [3.138, 9.904, 23.797], [8.479, 6.022, 18.354], [8.247, 9.707, 19.726], [8.877, 3.152, 18.069], [3.133, 3.298, 19.846], [6.779, 4.031, 13.676], [3.165, 8.479, 20.102], [10.138, 7.466, 23.863], [3.14, 6.027, 22.34], [4.974, 2.554, 18.176], [1.406, 4.448, 19.767], [3.292, 0.51, 19.778], [10.144, 3.176, 20.24], [6.639, 6.03, 22.337], [2.941, 1.964, 18.158], [10.144, 2.214, 23.857], [5.433, 1.963, 14.655], [8.39, 8.618, 23.435], [9.806, 3.198, 14.314], [8.395, 4.622, 21.857], [1.394, 1.898, 22.038], [1.385, 9.87, 21.85], [6.867, 3.259, 19.486], [6.642, 9.91, 23.806], [6.708, 5.666, 20.216], [4.895, 9.871, 21.851], [10.144, 4.656, 23.814], [4.93, 9.618, 19.803], [3.14, 2.21, 23.863], [1.413, 5.808, 18.266], [2.997, 5.877, 20.199], [4.885, 4.62, 21.858], [4.889, 3.363, 23.438], [7.944, 8.626, 17.913], [6.64, 4.657, 23.808], [4.505, 0.339, 15.161], [6.576, 6.976, 18.552], [1.417, 9.642, 19.667], [4.832, 4.976, 15.058], [8.388, 7.147, 22.046], [10.142, 0.779, 22.33], [6.64, 2.216, 23.859], [1.39, 8.614, 23.434], [6.64, 0.781, 22.331], [3.142, 7.464, 23.866], [10.139, 9.908, 23.805], [8.391, 1.898, 22.043], [4.849, 5.702, 18.5], [3.019, 3.799, 16.991], [1.392, 3.363, 23.436], [1.39, 4.619, 21.855], [3.233, 6.664, 16.64], [8.114, 2.682, 14.468], [8.291, 1.292, 15.748], [8.029, 1.744, 12.793], [6.925, 5.554, 15.112], [4.942, 2.333, 12.106], [6.044, 0.334, 16.82], [4.805, 8.244, 18.264], [1.108, 3.006, 18.252], [6.65, 8.407, 20.062], [3.185, 7.062, 18.605], [10.129, 1.882, 18.811], [7.181, 3.666, 16.132], [2.149, 1.71, 14.819], [1.109, 5.394, 15.084], [10.068, 8.59, 19.606], [0.92, 3.985, 13.802], [6.561, 6.596, 16.554], [3.117, 0.975, 16.398], [1.106, 0.602, 18.285], [6.51, 6.874, 13.826], [4.764, 3.498, 13.614], [3.02, 0.406, 13.617], [2.978, 5.053, 15.737]]}, "structure_after_r2SCAN": {"cell_angstrom": [10.5, 10.5, 29.0], "elements": "O O Si O O O O O O Si Si O Si Si Si O O O Si O O O Si O O O Si Si O O Si O O O Si O Si O O Si O O O O O Si O Si O Si Si O O Si Si Si O O O O O Si O O O O Si Si O O O O Hf Hf O Hf O O Hf O Hf O O Hf Hf O Hf O Hf O O O O O O Hf O O O O O Hf O Hf O O Hf Hf O O Hf O O O O O O O O O Hf O O O O Hf O O Hf Hf Hf O O Hf O Hf Hf O O O O O Hf O O Ta O O Ta O O O O O Ta Ta O Li O O Li O O O O Ta O Ta", "tags": "100001000111110101000100000111101001000111011101100111001001000100101010111212121111222121222211111122111121212122212122121122121111222222221122111111111111111111111111", "positions_angstrom": [[5.31, 3.905, 10.066], [2.27, 1.735, 8.324], [4.449, 5.534, 6.126], [8.019, 7.15, 5.134], [8.524, 3.012, 6.358], [0.68, 4.35, 10.377], [5.318, 6.712, 5.386], [0.569, 9.319, 8.574], [6.514, 10.289, 7.624], [3.022, 0.796, 9.453], [1.202, 7.481, 12.295], [5.792, 8.773, 9.646], [10.356, 6.328, 14.876], [2.736, 10.151, 12.126], [6.81, 8.898, 8.442], [8.879, 5.598, 14.781], [5.598, 1.404, 5.761], [8.332, 9.028, 9.056], [6.651, 0.181, 6.026], [6.735, 7.722, 7.332], [9.37, 0.597, 7.778], [2.936, 3.332, 14.205], [8.494, 4.187, 7.471], [1.124, 5.967, 8.25], [9.398, 8.479, 6.825], [2.342, 7.92, 7.103], [1.857, 1.486, 6.736], [9.867, 3.464, 10.076], [4.517, 1.286, 9.726], [2.602, 6.685, 12.598], [8.274, 2.201, 11.227], [7.057, 4.287, 8.171], [7.863, 8.923, 14.565], [2.818, 5.676, 6.032], [5.484, 4.293, 8.516], [4.272, 4.746, 12.331], [4.62, 2.615, 6.259], [8.17, 0.663, 5.589], [8.886, 5.684, 7.055], [5.334, 8.536, 11.157], [1.519, 9.067, 12.284], [6.541, 8.86, 12.186], [1.88, 10.378, 6.504], [4.918, 6.986, 11.238], [9.752, 1.871, 10.536], [1.338, 5.76, 9.855], [4.791, 5.529, 7.722], [3.699, 6.015, 11.58], [4.058, 9.416, 11.564], [1.972, 9.331, 7.738], [1.638, 6.504, 6.783], [0.137, 7.128, 13.467], [8.576, 3.84, 11.042], [6.576, 8.383, 13.741], [9.27, 1.555, 6.454], [6.573, 7.714, 5.712], [0.723, 6.943, 10.811], [0.367, 1.914, 6.177], [4.869, 4.063, 5.527], [6.98, 1.818, 10.338], [4.868, 2.918, 7.86], [9.285, 6.987, 6.172], [3.149, 9.836, 8.73], [10.288, 7.234, 16.206], [9.59, 3.572, 8.499], [6.321, 9.27, 5.239], [5.444, 2.321, 10.511], [9.541, 9.507, 8.081], [2.301, 0.687, 10.922], [3.066, 2.214, 5.939], [2.916, 5.659, 10.194], [0.346, 6.641, 5.781], [5.051, 4.004, 19.571], [10.346, 6.915, 18.185], [10.094, 0.401, 20.13], [3.193, 0.63, 22.201], [6.607, 0.301, 20.007], [8.442, 9.721, 21.722], [6.98, 2.144, 17.501], [6.691, 7.316, 23.735], [8.533, 4.375, 19.598], [1.693, 8.129, 18.093], [10.271, 5.634, 20.06], [7.785, 9.81, 16.312], [10.192, 5.877, 22.212], [3.188, 4.503, 23.686], [8.446, 3.213, 23.308], [5.278, 8.964, 14.52], [4.944, 8.464, 23.306], [8.558, 0.524, 18.073], [1.444, 6.993, 21.92], [4.941, 1.748, 21.915], [4.943, 6.996, 21.917], [3.19, 9.754, 23.669], [8.521, 5.89, 18.253], [8.301, 9.57, 19.602], [8.91, 3.02, 17.957], [3.184, 3.169, 19.745], [6.806, 3.903, 13.594], [3.228, 8.339, 19.976], [10.191, 7.316, 23.735], [3.193, 5.876, 22.212], [5.019, 2.426, 18.065], [1.459, 4.311, 19.638], [3.34, 0.373, 19.667], [10.188, 3.04, 20.122], [6.692, 5.88, 22.209], [2.99, 1.849, 18.057], [10.196, 2.063, 23.729], [5.448, 1.85, 14.616], [8.443, 8.467, 23.307], [9.877, 3.031, 14.253], [8.448, 4.472, 21.729], [1.447, 1.747, 21.91], [1.438, 9.719, 21.722], [6.906, 3.12, 19.37], [6.695, 9.759, 23.678], [6.751, 5.518, 20.093], [4.948, 9.72, 21.723], [10.197, 4.505, 23.686], [4.992, 9.489, 19.671], [3.193, 2.06, 23.735], [1.463, 5.667, 18.14], [3.052, 5.738, 20.069], [4.938, 4.469, 21.73], [4.942, 3.212, 23.31], [7.988, 8.499, 17.812], [6.693, 4.506, 23.68], [4.548, 0.21, 15.103], [6.626, 6.844, 18.438], [1.472, 9.512, 19.544], [4.871, 4.876, 14.974], [8.441, 6.996, 21.918], [10.194, 0.628, 22.202], [6.692, 2.066, 23.731], [1.443, 8.463, 23.306], [6.692, 0.63, 22.203], [3.195, 7.313, 23.738], [10.192, 9.757, 23.677], [8.444, 1.747, 21.915], [4.903, 5.575, 18.373], [3.081, 3.711, 16.924], [1.445, 3.212, 23.308], [1.443, 4.468, 21.727], [3.27, 6.576, 16.521], [8.168, 2.575, 14.387], [8.283, 1.163, 15.642], [8.06, 1.637, 12.715], [6.963, 5.442, 15.001], [5.005, 2.239, 12.052], [6.074, 0.177, 16.751], [4.861, 8.114, 18.141], [1.15, 2.882, 18.134], [6.7, 8.268, 19.949], [3.24, 6.936, 18.488], [10.176, 1.749, 18.695], [7.22, 3.557, 16.034], [2.171, 1.58, 14.751], [1.138, 5.272, 14.977], [10.118, 8.461, 19.502], [0.978, 3.834, 13.731], [6.633, 6.5, 16.434], [3.159, 0.856, 16.325], [1.153, 0.47, 18.175], [6.569, 6.759, 13.713], [4.786, 3.382, 13.554], [3.067, 0.32, 13.576], [3.012, 4.948, 15.653]]}, "run_times": ["melt and quench of 2 cells with the learned potential PET-MAD, 64 runs (168 atoms): 2,199 to 11,601 s each on 4 vCPUs (AMD EPYC, Intel Xeon).", "r²SCAN relaxation, 127 runs (168 atoms): 124 to 690 s each on 16 vCPUs (AMD EPYC, Intel Xeon).", "HSE06 single point, 4 runs (168 atoms): 436 to 1,161 s each on 16 vCPUs (AMD EPYC, Intel Xeon)."]}